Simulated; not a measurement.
{"formula": "Er(ClO4)3", "space_group": "P6_3/m", "property": "relaxed structure and formation energy", "method": {"name": "r²SCAN", "program": "our DFT code", "known_error": "On compounds of trivalent lanthanides with 4f in the core in our tests, it missed measured volumes by 1.5% and five formation enthalpies by 0.1 eV per atom on average. Its competing phases and elements may have used any of our builds. Put on one zero, their energies agreed within 0.13 meV per atom in nine of ten, but about one magnetic run in fifty ended in another state."}, "notes": ["The hull is built from a list of measured and predicted phases of these elements, in the same method. Most of those were relaxed by a learned potential and then loosely by DFT, which in a few left the potential's cell as it was.", "A label such as O1 counts that element's sites, in the structure's order.", "The formation energy is relative to hcp Er (taken without spin, though weak 5d moments would lower that metal by about 20 meV per atom in r²SCAN with 4f frozen), Cl₂ molecules and O₂ molecules.", "Er is calculated as trivalent, with its 4f electrons held in the core, so their moment and levels are left out. Its PAW file is pslibrary's, regenerated with an added f projector that was set by agreement with VASP.", "Holding 4f in the core leaves false steps in formation energy from one lanthanide to the next. In our tests against measurement, and relative to La₂O₃, the sesquioxides in plain r²SCAN are bound too weakly by 0.4 eV for each Pr, 0.25 for Nd and 0.1 for Sm, and too strongly by up to 0.1 for Tb to Er and 0.2 for Tm. Gd's and Lu's, with 4f in the valence, are 0.15 and 0.2 too weak on that scale. The steps are smaller in alloys. The energy above the hull mostly cancels these steps. A frozen 4f shell overstates the lanthanides' contraction. In our r²SCAN tests against measured cells, insulators' volumes were typically 2% too large with Pr or Nd and 1 to 2% too small with Dy to Tm, against 0.5% too large with Y, La or Lu.", "The gap in r²SCAN is usually too narrow, but the 4f levels that are left out, above all Pr's and Tb's, can really lie inside a wide gap, and make the real one narrower still."], "structure": {"cell": {"a": 9.224, "c": 5.555}, "sites": [["Er", "2c", "1/3", "2/3", 0.25], ["Cl", "6h", 0.3895, 0.0952, 0.25], ["O", "6h", 0.0261, 0.4717, 0.25], ["O", "6h", 0.2144, 0.0214, 0.25], ["O", "12i", 0.203, 0.7429, 0.5393]], "relaxed_in": "r²SCAN", "before_relaxation": {"source": "a measured one from the Crystallography Open Database", "space_group": "P6_3/m", "cell": {"a": 9.197, "c": 5.597}, "sites": [["Er", "2c", "1/3", "2/3", 0.25], ["Cl", "6h", 0.3872, 0.0966, 0.25], ["O", "6h", 0.0285, 0.472, 0.25], ["O", "6h", 0.206, 0.017, 0.25], ["O", "12i", 0.2001, 0.7419, 0.5411]]}}, "values": {"formation_energy_eV_per_atom": -0.579, "energy_above_hull_meV_per_atom": 110, "band_gap_eV": 5.97, "gap_is_direct": false, "least_direct_gap_eV": 6.03, "density_g_per_cm3": 3.78, "volume_Å3_per_atom": 12.79, "magnetic_order_without_4f_moments": "none", "dimensions_of_bonding": 3, "is_polar": false, "nearest_neighbours_Å": {"Cl–O": 1.4, "Er–O": 2.32}, "neighbours": {"Er": "9 O (6 at 2.32 and 3 at 2.48 Å) [ErO₉ tricapped trigonal prism]", "Cl": "4 O (1 at 1.40, 1 at 1.45 and 2 at 1.46 Å)", "O1": "1 Cl at 1.45 Å and 1 Er at 2.48 Å", "O2": "1 Cl at 1.40 Å", "O3": "1 Cl at 1.46 Å and 1 Er at 2.32 Å"}, "lowest_mixture_of_other_formulas": [{"formula": "O2", "space_group": "C2/m", "share_of_atoms": 0.688, "formation_energy_eV_per_atom": -0.028, "structure_is_from": "the Materials Project"}, {"formula": "ErOCl", "space_group": "R-3m", "share_of_atoms": 0.188, "formation_energy_eV_per_atom": -3.501, "structure_is_by_analogy": true}, {"formula": "Cl2", "space_group": "Cmce", "share_of_atoms": 0.125, "formation_energy_eV_per_atom": -0.108, "structure_is_from": "the Materials Project"}], "energy_above_that_mixture_meV_per_atom": 110}, "measured": ["Measured at an unlisted temperature: a = 9.197 Å and c = 5.597 Å (Wickleder and Schäfer, Zeitschrift für anorganische und allgemeine Chemie 625, 309, 1999; COD 1522169). The relaxed volume is 0.2% smaller. In the measured cell, the relaxed fractional coordinates put every atom within 0.07 Å of its measured place.", "Measured: volume 12.81 Å³/atom (diffraction)."], "notes_on_the_results": {"notes": ["DFT reaches this structure both by itself and after a learned potential has taken the relaxation's first steps. No distortion of lower symmetry was looked for, except any that an order of spins or orbitals brings, so the crystal may be unstable against one.", "Through its 9 O, Er shares corners with 9 Cl. Through its 4 O, Cl shares corners with 3 Er.", "Another structure of this formula, one built by analogy in space group R3c, is level with the crystal, and its volume is about 14% larger.", "The relaxed crystal is itself among the listed phases, one from the Materials Project, and the Materials Project or the COD lists a sample in its space group.", "No moments survive from a start with parallel spins.", "The band gap is indirect, from K to Γ. The least direct gap lies at Γ."]}, "run_times": {"relaxation_and_ground_state": ["The learned potential PET-OMat, first guess at the structure, which DFT may not use (32 atoms): 14 s on 4 vCPUs (AMD EPYC).", "Our DFT code, r²SCAN single point, 2 runs (32 atoms): 10 s (112 k-points) and 12 s (45 k-points, spin-polarised) on 16 vCPUs (AMD EPYC).", "Our DFT code, r²SCAN single point (32 atoms, 36 k-points, spin-polarised): 27 s on 4 vCPUs (AMD EPYC).", "Our DFT code, r²SCAN relaxation, 2 runs (32 atoms): 14 s (36 k-points, 7 steps) and 17 s (45 k-points, 8 steps) on 16 vCPUs (AMD EPYC).", "Our DFT code, r²SCAN single point with band energies, 2 runs (32 atoms, 36 k-points): 11 s (bands at 26 k-points) and 14 s (bands at 53 k-points) on 16 vCPUs (AMD EPYC).", "Together these used 24 vCPU-minutes."]}}